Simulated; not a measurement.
{"formula": "Ru2ZnSi", "space_group": "Cmcm", "property": "orbital make-up of the electronic states", "method": {"name": "r²SCAN, with Löwdin's projections of the states", "program": "our DFT code", "known_error": "In our tests on 61 crystals, our DFT code and VASP agreed within 0.05 eV on a centre and 1 point on a share nine times in ten, but another choice of orbitals often changes a share by 10 to 60% of itself, and typically moves a centre by 0.1 eV, or by 0.3 for an early metal's d and 0.7 for a metal's p."}, "notes": ["Our DFT code projects the states on free atoms' orbitals, made orthogonal by Löwdin's method, and our own script averages over energy, so counts and shares are approximate.", "A shell's centre is the mean energy of the middle 80% of its filled states, over all its element's atoms, and its marks are the means around their 10% and 90% points. Its count includes its share of the bonds, so a formally empty shell has one too.", "In our tests against measurement (in arXiv:1505.05245 and arXiv:2007.11150), r²SCAN put the d states of Zn and Cd 1.6 to 3.2 eV too high.", "Energies are from the Fermi level, and states are counted down to −12 eV, or −17 for Zn 3d and Si 3p. A shell may have gaps between its marks, so its centre is a mean and needn't be a level. Weight in a distant band can pull a mark far out, and the centre too.", "Densities of states are of both spins, and are converged to about 5%, except beside narrow peaks and in dips. Those at the Fermi level are averaged over about 0.1 eV, so beside a steep edge they take in its tail.", "The rest of the states lies in shells that aren't named, such as most elements' outer s, or in no orbital, as between the atoms. Most metals' empty p shells aren't projected on, so their neighbours' counts and shares take in part of that weight."], "structure": {"cell": {"a": 6.014, "b": 8.346, "c": 4.087}, "sites": [["Ru", "8g", 0.2302, 0.126, 0.25], ["Zn", "4c", 0, 0.3886, 0.25], ["Si", "4c", 0, 0.8591, 0.25]], "relaxed_in": "r²SCAN", "starting_structure": "a calculated one from the Alexandria database"}, "values": {"filled_shells": {"Ru 4d": {"electrons_per_atom": 7.7, "centre_eV": -2.41, "lower_mark_eV": -5.8, "upper_mark_eV": -0.5}, "Zn 3d": {"electrons_per_atom": 9.9, "centre_eV": -7.23, "lower_mark_eV": -7.6, "upper_mark_eV": -6.2}, "Si 3p": {"electrons_per_atom": 2.7, "centre_eV": -4.44, "lower_mark_eV": -7.3, "upper_mark_eV": -1.6}}, "states_at_the_fermi_level_per_eV_per_atom": 0.82, "mean_states_per_eV_per_atom_in_ranges_from_the_fermi_level": {"−1.5 to 0 eV": 1.02, "−0.3 to 0 eV": 0.96, "0 to 0.3 eV": 0.63, "0 to 1.5 eV": 0.29}, "shares_at_the_fermi_level_percent": {"Ru 4d": 87, "Si 3p": 5, "Zn 3d": 2, "the rest": 7}, "states_at_the_fermi_level_per_eV_per_atom_of_its_element": {"Ru 4d": 1.42, "Zn 3d": 0.058, "Si 3p": 0.16}}, "ground_state": {"method": "r²SCAN", "program": "our DFT code", "energy_above_hull_meV_per_atom": 32, "magnetic_order": "none"}, "notes_on_the_results": {"notes": ["Within 1.5 eV of the Fermi level the density of states, per eV and atom and averaged over about 0.1 eV, is highest (1.20) at −0.95 eV. It stays above half of that from −2.48 to +0.18 eV, which reaches beyond those 1.5 eV. Within 1.5 eV of the Fermi level it is lowest (0.14) at +1.35 eV."]}, "run_times": {"this_property": ["Our DFT code, r²SCAN single point with density of states (8 atoms, 441 k-points, 3,136-point k-mesh for the density of states): 16 s on 16 vCPUs (AMD EPYC)."]}}